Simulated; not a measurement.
{"formula": "SrMg6In2", "space_group": "P4/mmm", "property": "relaxed structure and formation energy", "method": {"name": "r²SCAN", "program": "dft", "known_error": "On alloys and other crystals with few anions or none in our tests, it missed measured formation enthalpies by 0.05 eV per atom and volumes by 1.5% on average. Its competing phases and elements may have used any of our builds. Put on one zero, their energies agreed within 0.13 meV per atom in nine of ten, but about one magnetic run in fifty ended in another state."}, "notes": ["A learned potential took the relaxation's first steps, and DFT finished it. No distortion of lower symmetry was looked for, except any that an order of spins or orbitals brings, so the crystal may be unstable against one.", "The hull is built from a list of measured and predicted phases of these elements, in the same method. Most of those were relaxed by a learned potential and then loosely by DFT, which in a few left the potential's cell as it was.", "The states at the Fermi level are averaged over about 0.1 eV.", "A label such as Mg1 counts that element's sites, in the structure's order.", "The formation energy is relative to fcc Sr (ferromagnetic in r²SCAN, unlike the real metal; the moments lower that metal by about 8 meV per Sr atom), hcp Mg and tetragonal In.", "Our list of phases has no other structure of this formula, so none was compared."], "structure": {"cell": {"a": 4.725, "c": 10.398}, "sites": [["Sr", "1a", 0, 0, 0], ["Mg", "1b", 0, 0, 0.5], ["Mg", "1d", 0.5, 0.5, 0.5], ["Mg", "4i", 0, 0.5, 0.2986], ["In", "2h", 0.5, 0.5, 0.1367]], "relaxed_in": "r²SCAN", "before_relaxation": {"source": "a calculated one from the Alexandria database", "space_group": "P4/mmm", "cell": {"a": 4.667, "c": 10.819}, "sites": [["Sr", "1a", 0, 0, 0], ["Mg", "1b", 0, 0, 0.5], ["Mg", "1d", 0.5, 0.5, 0.5], ["Mg", "4i", 0, 0.5, 0.3001], ["In", "2h", 0.5, 0.5, 0.1333]]}}, "values": {"formation_energy_eV_per_atom": -0.198, "energy_above_hull_meV_per_atom": 14, "cohesive_energy_eV_per_atom": 2.07, "band_gap_eV": 0.0, "states_at_fermi_level_per_eV_per_atom": 0.38, "unenhanced_sommerfeld_coefficient_mJ_per_K2_per_mol_of_atoms": 0.89, "density_g_per_cm3": 3.31, "volume_Å3_per_atom": 25.79, "magnetic_order": "none", "dimensions_of_bonding": 3, "is_polar": false, "nearest_neighbours_Å": {"In–In": 2.84, "Mg–In": 2.9, "Mg–Mg": 3.16, "Sr–In": 3.63}, "neighbours": {"Sr": "8 In at 3.63 Å and 8 Mg at 3.90 Å", "Mg1": "12 Mg (8 at 3.16 and 4 at 3.34 Å) [cuboctahedron]", "Mg2": "12 Mg (8 at 3.16 and 4 at 3.34 Å)", "Mg3": "2 In at 2.90 Å, 8 Mg (4 at 3.16 and 4 at 3.34 Å) and 2 Sr at 3.90 Å", "In": "1 In at 2.84 Å, 4 Mg at 2.90 Å and 4 Sr at 3.63 Å"}, "lowest_mixture_of_other_formulas": [{"formula": "SrMg2In2", "space_group": "I4/mmm", "share_of_atoms": 0.556, "formation_energy_eV_per_atom": -0.382, "structure_is_from": "the Materials Project"}, {"formula": "Mg", "share_of_atoms": 0.444}], "energy_above_that_mixture_meV_per_atom": 14}, "notes_on_the_results": {"notes": ["The relaxed crystal is itself among the listed phases, one from Alexandria.", "No moments survive from a start with parallel spins."]}, "run_times": {"relaxation_and_ground_state": ["The learned potential PET-MAD, first guess at the structure, which DFT may not use (9 atoms): 12 s on 4 vCPUs (AMD EPYC).", "r²SCAN single point, 4 runs (9 atoms): from 8 s (144 k-points, light settings) to 14 s (144 k-points, spin-polarised, light settings) on 4 vCPUs (AMD EPYC), summing to 48 s.", "r²SCAN relaxation, 2 runs (9 atoms, 5 steps): 8 s (192 k-points) and 12 s (384 k-points) on 16 vCPUs (AMD EPYC).", "r²SCAN single point with band energies (9 atoms, 196 k-points, bands at 121 k-points): 7 s on 16 vCPUs (AMD EPYC).", "Together these used 11 vCPU-minutes."]}}